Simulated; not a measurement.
{"material": "amorphous In₆₀Sn₃₅Ga₅ oxide", "family": "amorphous oxide semiconductors", "design": {"base": "In", "second": "Sn", "second_percent": 35, "third": "Ga", "third_percent": 5, "fourth": null, "fourth_percent": 0}, "nominal_atomic_percent": {"Ga": 1.87, "In": 22.43, "O": 62.62, "Sn": 13.08}, "method": "One cell of this glass, which learned potentials quenched from the melt and DFT then relaxed. One cell's values scatter about the glass's. Springs kept the hot anions from pairing. So fast a quench leaves more disorder than a real glass has, and the composition may really crystallise or unmix. VASP then calculated the cells in r²SCAN+rVV10 at one k-point, without spin. A cell counts as relaxed if no force is over 0.15 eV/Å. A learned potential proposes how the ions follow a strain or a field, and directions in which it slides are pinned. That can leave one cell's modulus a fifth too high. The moduli are Voigt's averages, an upper bound. Neighbours are counted within 1.32 times the cation's usual distance to its three nearest anions, and their means are over the cations. The mean bond length averages each kind of bond's median. The formation energy is from the elements' crystals and molecules, whose runs had their own cutoff and k-meshes, with no correction. The electrons' responses are plain r²SCAN's. ε∞ is from our DFT code, by perturbation theory on a 3×3×3 mesh, with the cells as VASP had relaxed them. The ions' part of κ is VASP's, with Born charges from a finite field at one k-point. The spectrum is VASP's, of independent electrons on a 3×3×3 mesh, with the empty bands raised by HSE06's shift. Tauc's line is fitted where α is 30,000 to 200,000 per cm, and no gap is given where it ends well below the cells' lowest transitions. The index is at 633 nm, from our DFT code's ε∞, with that spectrum's dispersion.", "check_against_measurements": {"summary": "Against measurements on dense films and bulk glasses of oxides and oxynitrides, this method's mean error, and its root-mean-square error in a change, were: density 1% low and 5% (45 cases); Young's modulus 18% low and 21% (29 cases); index 1% high and 3% (34 cases); dielectric constant κ 3% low and 37% (76 cases); Tauc gap 13% low and 23% (31 cases, and 1 with no value). Over amorphous materials of all sorts, they were 1% high and 2% for 50 bond lengths, and 1% high and 13% for 53 coordination numbers. No formation energy or thermal conductivity was compared. Those cases had ε∞ from VASP's finite field at one k-point, so the index and κ with our DFT code's ε∞ haven't been compared with measurements.", "properties": {"density": {"bar": "met", "least_change_taken_as_resolved": "12%"}, "Young's modulus": {"bar": "missed, with an error in a change of 21% (23% among films), against a bar of 11% and 64% for predicting no change", "least_change_taken_as_resolved": "26%"}, "refractive index": {"bar": "missed, with an error in a change of 4.1% among films, against a bar of 3.5% and 19% for predicting no change", "least_change_taken_as_resolved": "7%"}, "dielectric constant κ": {"bar": "missed, with an error in a change of 37% (45% among films), against a bar of 15% and 90% for predicting no change", "least_change_taken_as_resolved": "57%"}, "mean bond length": {"bar": "missed, with an error in a change of 2.7% among films, against a bar of 2% and 22% for predicting no change", "least_change_taken_as_resolved": "4%"}, "mean coordination number": {"bar": "missed, with an error in a change of 13% (15% among films), against a bar of 10% and 69% for predicting no change", "least_change_taken_as_resolved": "17%"}}}, "atoms_in_the_cell": {"Ga": 2, "In": 22, "O": 62, "Sn": 13}, "density_g_per_cm3": 6.649, "youngs_modulus_gpa": 111.532, "mean_coordination": 5.649, "mean_bond_length_angstrom": 2.117, "formation_energy_ev_per_atom": -1.792, "static_dielectric_constant": 15.413, "refractive_index": 2.141, "bulk_modulus_gpa": 109.459, "shear_modulus_gpa": 41.924, "electronic_dielectric_constant": 4.332, "hse06_gap_between_levels_at_gamma_ev": 2.27, "failures": [], "structure_from_the_learned_potential": {"cubic_cell_side_angstrom": 10.936, "positions_angstrom": {"Ga": [[10.887, 7.231, 2.284], [8.137, 8.399, 6.191]], "In": [[9.421, 3.47, 9.414], [10.23, 2.853, 4.78], [9.535, 4.208, 1.982], [7.429, 5.794, 3.93], [9.69, 0.736, 7.03], [6.281, 5.191, 9.311], [6.087, 10.453, 8.04], [5.744, 8.89, 4.128], [10.654, 6.278, 5.134], [7.004, 3.005, 6.645], [6.335, 10.014, 1.094], [2.504, 3.075, 5.173], [2.534, 9.739, 2.692], [2.55, 7.648, 5.137], [4.763, 7.175, 1.606], [6.558, 2.288, 10.836], [2.06, 5.031, 2.616], [9.385, 6.639, 8.397], [9.827, 0.932, 1.288], [3.817, 2.57, 8.349], [4.868, 5.332, 6.072], [3.308, 5.085, 10.366]], "O": [[8.068, 0.302, 8.399], [4.229, 7.224, 6.309], [6.666, 8.172, 2.149], [3.075, 6.105, 1.131], [4.454, 9.375, 8.878], [5.67, 10.015, 5.991], [0.692, 0.157, 2.58], [0.226, 5.423, 1.688], [8.981, 2.59, 6.428], [6.523, 4.956, 7.279], [5.44, 1.59, 7.265], [1.132, 9.287, 4.673], [2.887, 1.42, 6.514], [4.393, 9.14, 0.827], [7.619, 8.626, 7.967], [10.313, 8.377, 9.006], [8.863, 10.692, 2.903], [0.726, 3.863, 5.966], [9.921, 7.671, 0.669], [4.902, 3.587, 9.978], [4.127, 2.236, 4.105], [2.51, 8.993, 6.861], [9.048, 2.946, 0.425], [9.1, 9.903, 5.763], [6.993, 7.531, 5.022], [0.059, 0.802, 5.241], [3.241, 0.4, 1.437], [9.201, 6.899, 6.42], [0.701, 1.854, 0.419], [7.576, 8.942, 10.687], [5.593, 0.406, 10.225], [3.261, 3.425, 1.742], [6.291, 2.76, 2.062], [1.146, 3.016, 3.407], [9.895, 7.946, 3.691], [2.125, 3.844, 9.222], [9.167, 2.354, 3.015], [6.011, 6.421, 0.059], [10.615, 2.024, 8.613], [10.542, 4.962, 8.513], [7.395, 3.174, 9.092], [1.783, 9.925, 10.215], [8.293, 5.854, 9.912], [8.277, 5.811, 2.035], [6.222, 4.211, 4.826], [9.413, 4.828, 4.237], [3.454, 4.813, 4.273], [7.606, 0.779, 1.021], [1.318, 8.343, 1.58], [10.161, 10.66, 10.487], [3.86, 8.185, 3.455], [1.966, 7.114, 9.496], [2.861, 1.124, 9.459], [1.281, 6.597, 3.798], [5.588, 5.671, 2.813], [6.778, 1.547, 4.965], [4.312, 6.103, 8.799], [3.356, 4.093, 6.911], [3.246, 10.679, 4.559], [1.319, 6.476, 6.619], [0.537, 10.72, 7.736], [5.897, 10.747, 3.121]], "Sn": [[7.371, 1.263, 3.08], [4.86, 0.792, 5.287], [10.28, 9.99, 4.076], [0.713, 8.278, 10.577], [4.929, 3.818, 3.109], [3.426, 7.793, 8.168], [1.968, 1.819, 1.962], [8.816, 9.664, 9.359], [1.779, 10.695, 6.094], [0.852, 0.742, 9.564], [7.841, 7.111, 0.622], [1.397, 4.771, 7.633], [3.721, 10.517, 10.467]]}}, "structure_relaxed_by_dft": {"cubic_cell_side_angstrom": 10.91, "positions_angstrom": {"Ga": [[10.849, 7.215, 2.317], [8.173, 8.32, 6.147]], "In": [[9.388, 3.482, 9.348], [10.214, 2.84, 4.763], [9.52, 4.185, 1.925], [7.458, 5.748, 3.933], [9.618, 0.738, 7.006], [6.258, 5.18, 9.285], [5.983, 10.496, 8.028], [5.745, 8.794, 4.142], [10.727, 6.098, 5.182], [6.979, 3.009, 6.644], [6.33, 9.981, 1.096], [2.502, 3.086, 5.189], [2.499, 9.751, 2.724], [2.542, 7.676, 5.131], [4.743, 7.171, 1.616], [6.541, 2.291, 10.787], [2.058, 5.026, 2.62], [9.267, 6.629, 8.352], [9.806, 0.926, 1.256], [3.752, 2.551, 8.311], [4.884, 5.365, 6.074], [3.319, 5.082, 10.351]], "O": [[7.993, 0.21, 8.331], [4.259, 7.268, 6.263], [6.663, 8.17, 2.174], [3.057, 6.107, 1.139], [4.437, 9.323, 8.87], [5.756, 9.956, 5.976], [0.69, 0.177, 2.558], [0.235, 5.41, 1.68], [8.973, 2.63, 6.43], [6.564, 4.993, 7.258], [5.335, 1.568, 7.141], [1.149, 9.312, 4.651], [2.528, 1.578, 6.657], [4.408, 9.125, 0.825], [7.747, 8.394, 7.97], [10.327, 8.297, 9.016], [8.828, 10.653, 2.866], [0.691, 4.05, 5.894], [9.884, 7.641, 0.688], [4.893, 3.57, 9.945], [4.159, 2.258, 4.154], [2.541, 9.047, 6.858], [8.975, 2.926, 0.376], [9.049, 9.876, 5.733], [6.972, 7.438, 5.045], [0.007, 0.801, 5.217], [3.249, 0.405, 1.453], [9.252, 6.814, 6.343], [0.69, 1.866, 0.397], [7.56, 8.912, 10.659], [5.553, 0.427, 10.153], [3.267, 3.419, 1.735], [6.284, 2.766, 2.063], [1.158, 3.012, 3.416], [9.843, 7.945, 3.693], [2.112, 3.834, 9.233], [9.185, 2.331, 2.965], [5.978, 6.421, 0.057], [10.587, 2.028, 8.563], [10.514, 4.991, 8.48], [7.362, 3.111, 8.996], [1.756, 9.878, 10.21], [8.271, 5.772, 9.917], [8.236, 5.762, 2.011], [6.215, 4.195, 4.827], [9.404, 4.778, 4.172], [3.446, 4.82, 4.266], [7.553, 0.766, 1.004], [1.306, 8.336, 1.606], [10.095, 10.659, 10.434], [3.837, 8.213, 3.45], [2.004, 7.058, 9.516], [2.834, 1.104, 9.453], [1.279, 6.588, 3.813], [5.584, 5.683, 2.829], [6.885, 1.552, 4.948], [4.309, 6.08, 8.741], [3.365, 4.124, 6.903], [3.239, 10.743, 4.635], [1.45, 6.534, 6.696], [0.441, 10.625, 7.731], [5.858, 10.747, 3.202]], "Sn": [[7.392, 1.277, 3.044], [5.007, 0.723, 5.114], [10.238, 9.954, 4.06], [0.726, 8.201, 10.577], [4.926, 3.828, 3.118], [3.391, 7.76, 8.122], [1.956, 1.829, 1.939], [8.814, 9.587, 9.311], [1.74, 10.721, 6.122], [0.827, 0.722, 9.514], [7.825, 7.08, 0.617], [1.418, 4.798, 7.655], [3.695, 10.481, 10.45]]}}, "run_times": ["r²SCAN response to a field in our DFT code, 4 runs (99 atoms): 28 to 35 s each on one H100."]}